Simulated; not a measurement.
{"formula": "ZnTe", "space_group": "P6_422", "property": "large polarons", "method": {"name": "r²SCAN+rVV10, by Fröhlich's model and Feynman's solution of it, from the band masses, the Born charges and the vibrations at Γ, with the response to a field in r²SCAN", "program": "dft", "known_error": "In our tests on six simple semiconductors and halides, the electrons' coupling lay within 20% of the value that follows from measurements in five (listed by Devreese, arXiv:cond-mat/0004497) and was half of it in CuCl (whose measured phonon we took from memory), and holes, edges of d or f bands and compounds of Pb, Bi or Po weren't tested."}, "notes": ["Spin–orbit coupling is left out. Where an edge is made of the levels of Te, other than s levels, it can change that carrier's mass severalfold, and the other values change with the mass.", "Masses are in electron masses, at the polar phonons' energy from each band edge, and α is the Fröhlich coupling. The model leaves out short-range forces, which can trap a carrier whatever its α.", "Here k is in the reciprocal vectors of the cell that is given.", "The remaining notes are on the crystal's structure and ground state.", "Without spin–orbit coupling, a narrow gap in r²SCAN+rVV10 of a compound of Sb, Te, Hg or Tl can be too wide as well as too narrow.", "With spin–orbit coupling a gap in r²SCAN+rVV10 is usually too narrow, so it needn't be nearer the real one than the gap without."], "caution": "Some of these results are doubtful; see the notes after them.", "structure": {"cell": {"a": 4.272, "c": 9.674}, "sites": [["Zn", "3c", 0.5, 0, 0], ["Te", "3d", 0.5, 0, 0.5]], "relaxed_in": "r²SCAN+rVV10", "starting_structure": "a calculated one from the Materials Project"}, "values": {"electron_frohlich_coupling": null, "electron_polaron_binding_meV": null, "electron_polaron_mass_m_e": null, "hole_frohlich_coupling": 0.648, "hole_polaron_binding_meV": 14, "hole_polaron_mass_m_e": 0.38, "mean_longitudinal_polar_phonon_meV": 22}, "ground_state": {"method": "r²SCAN+rVV10", "program": "dft", "energy_above_hull_meV_per_atom": 141, "magnetic_order": "none"}, "notes_on_the_results": {"notes": ["ε∞ is 10.86 and ε₀ is 16.2, and 1/ε∞ − 1/ε₀, as a mean over directions, is 0.0306. The longitudinal polar modes that screen most lie between 7 and 26 meV. One mean stands for them only roughly.", "Electrons, at Γ: the conductivity mass is 0.089, and α uses ⟨√m⟩² = 0.089. Summed over the polar modes, α is 0.24, and with a mean phonon of 22 meV the length √(ħ/2mω) is 44.5 Å. The polaron is bound by 5.1 meV, and its mass is 0.092. None of these numbers for the electrons counts as a value, since in r²SCAN+rVV10 another valley at K, or a flat stretch of the band, lies within 0.05 eV of their edge, and the model leaves that out.", "Holes, at a point near k = (0.03, 0.03, 0): the conductivity mass is 0.30, and α uses ⟨√m⟩² = 0.60. Summed over the polar modes, α is 0.65, and with a mean phonon of 21 meV the length √(ħ/2mω) is 17.3 Å. The polaron is bound by 13.8 meV, and its mass is 0.38. With the band's anisotropy, the coupling is taken to add to the polaron's mass as α = 1.19 would in a round band. By direction and band, the masses run from about 0.095 to 4.0 or more, so one mass stands for them only roughly. Another valley at A, 0.08 eV further from the gap, is left out.", "With so narrow a calculated gap, ε∞ and a light band's mass can be far off, and the polarons' values with them.", "The remaining notes are on the crystal's structure and ground state.", "The crystal's relaxation began in space group P3_121 with 6 atoms in the primitive cell, and ended within 0.03 Å of the higher symmetry of space group P6_422.", "The crystal lies 141 meV per atom above another structure of this formula, a measured one (COD 1540181) in space group F-43m."]}, "run_times": {"this_property": ["r²SCAN+rVV10 finite-difference Γ-point phonons with their ground state (6 atoms, 243 k-points): 31 s on 16 vCPUs (AMD EPYC).", "r²SCAN DFPT permittivity and Born charges with their ground state (6 atoms, 243 k-points, further k-points of its own for the field's response): 34 s on 16 vCPUs (AMD EPYC).", "r²SCAN+rVV10 single point with band energies, 7 runs (6 atoms, 81 k-points): from 6 s (bands at 4 k-points) to 12 s (bands at 56 k-points) on 4 vCPUs (AMD EPYC), summing to 52 s.", "r²SCAN+rVV10 single point with band energies (6 atoms, 81 k-points, bands at 393 k-points): 11 s on 16 vCPUs (AMD EPYC).", "Together these used 24 vCPU-minutes."]}}